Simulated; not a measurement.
{"formula": "PdSbO4", "space_group": "P2/c", "property": "refractive index and optical absorption", "method": {"name": "r²SCAN by independent particles, moved to HSE06's gap, without excitons, local fields, phonons or spin–orbit coupling", "program": "dft", "known_error": "We have no test on magnets, and in our tests on 54 other crystals with direct gaps over 1.2 eV, it missed the refractive index measured below the gap by 3% on average."}, "notes": ["Spin–orbit coupling, which is left out, may change the gap and this spectrum.", "The onsets share the error of HSE06's gap. In our one test on a magnet of a 4d or 5d metal HSE06's gap was about 2 eV wider than the measured one, and in 44 magnetic insulators of 3d metals it missed by 0.7 eV on average.", "The remaining notes are on the crystal's structure and ground state.", "r²SCAN can choose the wrong magnetic order, or give one to a crystal that really has none."], "caution": "Some of these results are doubtful; see the notes after them.", "values": {"refractive_index_at_long_wavelengths": 2.97, "electronic_permittivity": 8.83, "refractive_index_at_589_nm": 3.98, "refractive_index_at_589_nm_by_polarisation": {"at 33° from c": 3.4, "along b": 3.38, "at 29° from a": 4.99}, "birefringence_at_long_wavelengths": 0.308, "birefringence_at_589_nm": 1.61, "abbe_number": null, "onset_of_direct_absorption_at_1_per_μm_eV": 1.47, "onset_above_band_gap_eV": 0.09, "onset_of_direct_absorption_at_10_per_μm_eV": 1.55, "direct_absorption_at_589_nm_per_μm": 29, "efficiency_of_an_ideal_solar_cell_0.5_μm_thick_by_direct_absorption_percent": 29.8}, "structure": {"cell": {"a": 4.647, "b": 5.758, "c": 5.177, "beta": 93.55}, "sites": [["Pd", "2e", 0, 0.1539, 0.25], ["Sb", "2f", 0.5, 0.6548, 0.25], ["O", "4g", 0.2386, 0.114, 0.5818], ["O", "4g", 0.2758, 0.3941, 0.0641]], "relaxed_in": "r²SCAN", "starting_structure": "a calculated one from the Open Quantum Materials Database"}, "ground_state": {"method": "r²SCAN", "program": "dft", "energy_above_hull_meV_per_atom": 43, "magnetic_order": "antiferromagnetic"}, "notes_on_the_results": {"notes": ["Every transition is moved up by 1.27 eV, which makes the least direct gap 1.47 eV, as in HSE06. The band gap in HSE06 is 1.38 eV, and without phonons nothing is absorbed between the two.", "The transition across r²SCAN's least direct gap is weak: its Kane energy 2|p|²/m is 0.06 eV, as a mean over polarisations. That is summed over the 2 transitions within about 0.03 eV of the lowest. No transition at that point up to 3.0 eV higher has a mean Kane energy of 1 eV. But absorption is strong just above that gap, so the transition across the least direct gap doesn't describe the edge.", "The polarisations' onsets lie close together: their spread, from where one reaches 1 per μm to where all do, is 0.03 eV.", "Up to 8 eV, the mean ε₂, smoothed by 0.1 eV, has peaks of 11 at 2.2 eV, 4.8 at 3.1 eV and 7.0 at 5.7 eV.", "Light of 589 nm lies above the direct gap, so the index there is the real part of a complex one, which we haven't tested and which can change fast with the wavelength. The mean index doesn't rise from 656 nm to 486, where it is 3.27 and 2.47, so it has no Abbe number.", "Sunlight (AM1.5G) offers 33.8 mA/cm² above the band gap of 1.38 eV, of which a film 500 nm thick on a mirror, with no reflection at its front, absorbs 30.0 by direct transitions. With only the radiative loss of a perfect absorber with that gap, a film's efficiency would be 29.8%. That is as uncertain as the absorption near the edge.", "The shift exceeds the gap that it corrects, so the strength of the absorption near the edge is uncertain. Where that absorption is strong, the index is uncertain too, even at long wavelengths. In a magnet one shift for all transitions is crude, and those within an ion's own shell, which colour many such crystals, are missing. If p, d or f levels of Sb form a band edge, spin–orbit coupling mixes them, which can brighten a weak or forbidden transition, though not one that parity forbids.", "HSE06 can hold up moments and open a false gap in a compound of a 4d or 5d metal that is really a metal, as many ruthenates and molybdates are.", "The remaining notes are on the crystal's structure and ground state.", "The crystal lies 43 meV per atom above another structure of this formula, one from OQMD in space group I4_1md.", "Without a U, the gap in r²SCAN of a compound with moments on an open d shell can be several times too narrow."]}, "run_times": {"this_property": ["HSE06 single point with band energies (24 atoms, 24 k-points, bands at 6 k-points, spin-polarised): 73 s on 16 vCPUs (AMD EPYC).", "r²SCAN single point with independent-particle optics (24 atoms, 336 k-points, 168-point k-mesh for the optics, 198 bands, k·p interpolation between the k-points, spin-polarised): 2.0 min on 16 vCPUs (AMD EPYC).", "r²SCAN single point with independent-particle optics (24 atoms, 336 k-points, 1 k-point for the optics, 48 empty bands, spin-polarised): 88 s on 16 vCPUs (AMD EPYC).", "Together these used 75 vCPU-minutes."]}}